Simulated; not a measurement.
{"formula": "Mg2CoH4", "space_group": "Cmcm", "property": "relaxed structure and formation energy", "method": {"name": "r²SCAN", "program": "dft", "known_error": "On compounds other than oxides and halides in our tests, it missed measured formation enthalpies by 0.06 eV per atom and volumes by 1.6% on average. Its competing phases and elements may have used any of our builds. Put on one zero, their energies agreed within 0.13 meV per atom in nine of ten, but about one magnetic run in fifty ended in another state."}, "notes": ["A learned potential took the relaxation's first steps, and DFT finished it. No distortion of lower symmetry was looked for, except any that an order of spins or orbitals brings, so the crystal may be unstable against one.", "The hull is built from a list of measured and predicted phases of these elements, in the same method. Most of those were relaxed by a learned potential and then loosely by DFT, which in a few left the potential's cell as it was.", "In our tests the cohesive energies of 22 transition metals missed by 0.4 eV per atom on average, and a compound carries its elements' errors in proportion.", "The formation energy leaves out zero-point energy, which matters with so much hydrogen.", "A label such as H1 counts that element's sites, in the structure's order.", "Its gap is called direct or indirect in the zone of the magnetic cell, which is twice as large as the crystal's primitive cell and folds its bands.", "r²SCAN can choose the wrong magnetic order, or give one to a crystal that really has none.", "r²SCAN puts the magnetic metals Cr, Fe and Co too low in energy beside many of their compounds, so this crystal's energy above the hull may be too high."], "caution": "Some of these results are doubtful; see the notes after them.", "structure": {"cell": {"a": 6.652, "b": 8.179, "c": 4.723}, "sites": [["Mg", "8g", 0.2139, 0.139, 0.25], ["Co", "4c", 0, 0.8584, 0.25], ["H", "8f", 0, 0.2767, 0.5112], ["H", "8g", 0.2319, 0.8933, 0.25]], "relaxed_in": "r²SCAN", "before_relaxation": {"source": "a calculated one, made by putting other elements into a structure from the Materials Project or the Crystallography Open Database and relaxing it with the learned potential PET-OMat", "space_group": "Cmcm", "cell": {"a": 6.626, "b": 8.335, "c": 4.713}, "sites": [["Mg", "8g", 0.2166, 0.1369, 0.25], ["Co", "4c", 0, 0.8588, 0.25], ["H", "8f", 0, 0.2727, 0.5117], ["H", "8g", 0.2339, 0.8919, 0.25]]}}, "values": {"formation_energy_eV_per_atom": -0.237, "energy_above_hull_meV_per_atom": 37, "cohesive_energy_eV_per_atom": 2.74, "band_gap_eV": 0.65, "gap_is_direct": false, "least_direct_gap_eV": 0.82, "density_g_per_cm3": 2.88, "volume_Å3_per_atom": 9.18, "magnetic_order": "antiferromagnetic", "kind_of_order_is_decided_in_this_method": true, "net_moment_μB_per_formula_unit": 0.0, "dimensions_of_bonding": 3, "is_polar": false, "nearest_neighbours_Å": {"Co–H": 1.57, "Mg–H": 2.01}, "neighbours": {"Mg": "8 H at 2.01 to 2.38 Å", "Co": "4 H (2 at 1.57 and 2 at 1.58 Å) [CoH₄, with angles of 91, 97 and 159°]", "H1": "1 Co at 1.58 Å and 4 Mg (2 at 2.19 and 2 at 2.32 Å)", "H2": "1 Co at 1.57 Å and 4 Mg (1 at 2.01, 1 at 2.11 and 2 at 2.38 Å)"}, "shortest_distances_of_other_pairs_Å": {"Mg–Co": 2.62, "Mg–Mg": 2.85, "Co–Co": 3.31}, "lowest_mixture_of_other_formulas": [{"formula": "Mg2CoH5", "space_group": "P4/nmm", "share_of_atoms": 0.914, "formation_energy_eV_per_atom": -0.299, "structure_is_from": "the Materials Project"}, {"formula": "Mg", "share_of_atoms": 0.057}, {"formula": "Co", "share_of_atoms": 0.029}], "energy_above_that_mixture_meV_per_atom": 37}, "notes_on_the_results": {"notes": ["Through its 8 H, Mg shares faces with 2 Mg and 1 Co, edges with 4 Mg and 2 Co, and corners with 8 Mg and 1 Co. Through its 4 H, Co shares faces with 2 Mg, edges with 4 Mg, and corners with 2 Mg.", "The formation energy is relative to hcp Mg, ferromagnetic fcc Co (lower in r²SCAN than its usual form) and H₂ molecules.", "Another structure of this formula, one built by analogy with a form of Mg₂NiH₄, in space group C2/c, lies 43 meV per atom above the crystal.", "Without a U, the gap in r²SCAN of a compound with moments on an open d shell can be several times too narrow."]}, "run_times": {"relaxation_and_ground_state": ["The learned potential PET-OMat, first guess at the structure, which DFT may not use (14 atoms): 7 s on 4 vCPUs (AMD EPYC).", "r²SCAN single point, 9 runs: from 8 s (14 atoms, 90 k-points, light settings) to 23 s (28 atoms, 48 k-points, spin-polarised, light settings) on 4 vCPUs (Intel Xeon), summing to 2.3 min.", "r²SCAN single point, 10 runs (spin-polarised): from 5 s (28 atoms, 48 k-points, light settings) to 13 s (28 atoms, 54 k-points, light settings) on 16 vCPUs, summing to 88 s.", "r²SCAN relaxation, 2 runs (spin-polarised): 8 s (14 atoms, 160 k-points, 6 steps) and 8 s (28 atoms, 144 k-points, 5 steps) on 16 vCPUs.", "r²SCAN single point with band energies, 3 runs (28 atoms, 144 k-points, spin-polarised): from 6 s (bands at 22 k-points) to 41 s (bands at 122 k-points) on 16 vCPUs, summing to 58 s.", "Together these used 53 vCPU-minutes."]}}